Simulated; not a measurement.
{"formula": "Cs3CaHg2F9", "space_group": "P-3m1", "property": "spin–orbit splittings at the band edges", "method": {"name": "r²SCAN with spin–orbit coupling", "program": "dft", "known_error": "In our tests on 11 semiconductors with no atom heavier than tellurium, r²SCAN's split-off energies were typically 5% under the measured ones (in Carrier and Wei, arXiv:cond-mat/0403409), while its gaps are usually too narrow, and its spin splittings have had only one test against measurement (Sakano et al., arXiv:1205.3005)."}, "notes": ["The bands, and so the gap, were made self-consistent with spin–orbit coupling, with no atom moved.", "The crystal has an inversion, which with time reversal keeps every level twofold, so no band's spins are split.", "The remaining notes are on the crystal's structure and ground state.", "The gap of a halide in r²SCAN is typically 25 to 35% too narrow, by our tests.", "With spin–orbit coupling a gap in r²SCAN is usually too narrow, so it needn't be nearer the real one than the gap without."], "structure": {"cell": {"a": 6.449, "c": 7.905}, "sites": [["Cs", "1a", 0, 0, 0], ["Cs", "2d", "1/3", "2/3", 0.3274], ["Ca", "1b", 0, 0, 0.5], ["Hg", "2d", "1/3", "2/3", 0.8278], ["F", "3e", 0.5, 0, 0], ["F", "6i", 0.1638, 0.8362, 0.6632]], "relaxed_in": "r²SCAN", "starting_structure": "a calculated one from the Alexandria database"}, "values": {"r²SCAN_gap_without_the_coupling_eV": 2.77, "r²SCAN_gap_with_the_coupling_eV": 2.66, "valence_top_at": "L", "conduction_bottom_at": "Γ", "valence_spin_splitting_meV": 0, "valence_spin_splitting_coefficient_α_eV_Å": 0, "conduction_spin_splitting_meV": 0, "conduction_spin_splitting_coefficient_α_eV_Å": 0}, "ground_state": {"method": "r²SCAN", "program": "dft", "energy_above_hull_meV_per_atom": 0, "magnetic_order": "none"}, "notes_on_the_results": {"notes": ["Without the coupling, neither edge is a threefold level that lies clear of the other bands, so no split-off energy is given."]}, "run_times": {"this_property": ["r²SCAN+SOC single point with band energies (15 atoms, 36 k-points, with a search for the band edges over many further k-points): 13 s on 16 vCPUs (AMD EPYC)."]}}